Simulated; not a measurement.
{"formula": "MgSO4", "space_group": "Cmcm", "property": "point defect", "of": {"defect": "Sc on Mg's site"}, "method": {"name": "r²SCAN supercell at one k-point, searched from several starting structures in PBEsol, relaxed in VASP, given its energies by single points in our DFT code, corrected for its size, and set against HSE06's band edges", "program": "VASP 6.6.1 for the supercells' structures, with our DFT code for their energies, our DFT code for the band edges and the permittivity, and pydefect 0.10.1 for the correction", "known_error": "Twenty donors' levels were 0.15 eV from measured ones on average, but the seven deeper than 0.1 eV were 0.4 off and the worst 1.4; formation energies were 0.5 eV off for Schottky and Frenkel pairs, nearly all in halides, and a like calculation of neutral oxygen vacancies was 0.8 eV off. All those tests but the oxygen vacancies' had VASP's energies for the supercells, and not our DFT code's. The cells weren't relaxed again in our DFT code, which would usually change the energies only slightly. A capture's relaxation and emission peak are more sensitive to that."}, "notes": ["Charges from +1 to −3 were calculated, in a supercell of 96 atoms whose images lie 10.4 Å apart. There, at one mean-value k-point, away from Γ, VASP relaxed 19 defect structures with PBEsol, and then, with r²SCAN, the best at each charge that the defect held. A relaxation stops, often at its first step in the second functional, once it is predicted to gain under 4 meV more in the first or 8 meV in the second, and that gain is counted. One that runs out of steps may have up to 50 meV left. The size correction (after Kumagai and Oba) uses a static permittivity of 5.0 to 8.6 by axis.", "Where Sc has a partly filled d or f shell, its levels are less sure, since r²SCAN misplaces such a shell.", "The remaining notes are on the crystal's structure and ground state.", "The gap in r²SCAN is typically 20 to 30% too narrow, by our tests."], "caution": "Some of these results are doubtful; see the notes after them.", "values": {"host_band_gap_eV": 7.79, "stable_charges": [1, -1, -3], "transition_levels": [{"charges": "+1/-1", "above_valence_band_eV": 5.31, "below_conduction_band_eV": 2.48}, {"charges": "-1/-3", "above_valence_band_eV": 7.21, "below_conduction_band_eV": 0.58}], "formation_energy_with_fermi_level_at_valence_band_top_eV": {"+1": -2.54, "0": 2.87, "-1": 8.07, "-2": 16.11, "-3": 22.49}, "formation_energy_with_fermi_level_in_mid_gap_eV": 1.35, "growth_for_these_energies": {"favours_the_defect": "most", "chemical_potentials_from_elements_at_0_K_eV": {"Sc": -6.49, "Mg": -4.33}, "in_equilibrium_with": ["elemental S", "solid Sc₂O₃ from the Materials Project", "solid Sc₂(SO₄)₃ from the Materials Project"]}, "capture_of_a_carrier": {"charge_before": -1, "captures": "hole", "zero_phonon_line_eV": 5.2, "relaxation_energy_eV": 2.71, "mean_phonon_energy_meV": 51, "huang_rhys_factor": 53.1, "classical_barrier_to_nonradiative_capture_eV": 0.57, "emission_peak_if_radiative_eV": 2.49, "emission_width_at_300_K_eV": 1.01}}, "structure": {"cell": {"a": 5.184, "b": 7.899, "c": 6.464}, "sites": [["Mg", "4a", 0, 0, 0], ["S", "4c", 0, 0.351, 0.25], ["O", "8f", 0, 0.2493, 0.0621], ["O", "8g", 0.2346, 0.4622, 0.25]], "relaxed_in": "r²SCAN", "starting_structure": "a measured one from the Crystallography Open Database"}, "ground_state": {"method": "r²SCAN", "program": "our DFT code", "energy_above_hull_meV_per_atom": 0, "magnetic_order": "none"}, "notes_on_the_results": {"notes": ["Aligned by the mean electrostatic potential, HSE06's valence-band top lies 0.87 eV below r²SCAN's, and its conduction-band bottom 0.38 eV above r²SCAN's, whose gap is 6.53 eV with the supercell's settings. Unless it is said below, a deep level stays put while those edges move, so its depth changes by that edge's shift.", "The formation energies and levels are from single points in our DFT code with r²SCAN, at the same k-point, on the structures that VASP relaxed: the perfect cell's and the defect's at charges of +1, 0, −1, −2 and −3. The elements' energies are our DFT code's too, as the chemical potentials are. The structures, the spins, the orbitals that decide which states count and the relaxation that follows a capture are VASP's. So are r²SCAN's own gap and band edges above, and the energy by which the perfect crystal traps a carrier, which therefore compares only roughly with the energies here.", "The level (+1/−1) takes more than one electron at once (negative U), and there the charge 0 lies 0.10 eV higher. The level (−1/−3) takes more than one electron at once (negative U), and there the charge −2 lies 0.83 eV higher.", "At a charge of +1, it has 6 O at 2.05 to 2.15 Å, where Mg had 6 O at 2.01 to 2.14 Å. At a charge of −1, it has 4 O at 1.80 to 2.31 Å, where Mg had 6 O at 2.01 to 2.14 Å (of which 2 O are now 2.22 to 2.76 Å away), and lies 0.6 Å off the site, and one O atom has moved 0.8 Å off its site. At a charge of −3, it has 2 O at 1.85 Å, where Mg had 6 O at 2.01 to 2.14 Å (of which 4 O are now 2.25 to 2.55 Å away), and lies 0.7 Å off the site, and one O atom has moved 1.5 Å off its site.", "At a charge of −1 the defect can capture a hole from the valence-band top, which frees 5.20 eV. The atoms then move, by 7.6 amu^½ Å in mass-weighted distance, and give 2.71 eV to phonons, so the emission peaks at 2.49 eV. Of that relaxation, 0.43 eV is the correction for the cell's size, mostly for the ions' polarisation beyond it. The motion and its forces are only those within the cell. By the forces that set off that motion, the phonons' mean energy is 51 meV, and so the Huang–Rhys factor is 53. That makes the band 0.88 eV wide at half its height in the cold, and 1.01 eV at 300 K. The two states' parabolas cross 0.57 eV up, which is the classical barrier to capture without light. Any error in HSE06's gap passes into these energies. This capture is at the level (0/−1), 5.20 eV above the valence-band top and 2.58 eV below the conduction-band bottom. That isn't among the levels above, since the state at a charge of 0 misses being stable by 0.10 eV where it comes nearest. In that state, with one unpaired electron and 94% of the atoms' spin on one Sc, it has 6 O at 2.16 to 2.25 Å, where Mg had 6 O at 2.01 to 2.14 Å. Stiff modes rule the phonons' mean energy, so the Huang–Rhys factor is a lower bound. The hole is taken from its band's edge, though by this method it first traps itself in this crystal, by 0.91 eV, which would lower the zero-phonon line by as much. In our tests in GaN, this method's emission peaks were 0.15 to 0.9 eV too low.", "O₂ is taken as no richer than at 1000 K and 1 bar, and all else is at 0 K. With the Fermi level less than 2.54 eV above the valence-band top, or less than 0.29 eV below the conduction-band bottom, its energy is below zero, so it would form until it had pushed the Fermi level back.", "The size correction reaches 2.3 eV, so the energy at a charge of −3 is less sure. By this method, the last electron at a charge of −3 is bound hardly more deeply, if at all, than one that traps itself in the perfect crystal, which gains 1.67 eV with its self-interaction avoided. So it may belong or pass to the host, and that charge may not be stable. Only the nearest neighbours are listed, so longer bonds may be left out. HSE06 often makes so wide a gap too narrow, by a few tenths of an eV or, in the widest, by over 2 eV, so levels may lie further from one edge or both than is given, and one just inside the true gap may be missed. The edges' error also passes into the formation energies of charged states, and of those with a shallow or localised carrier."]}, "run_times": {"this_property": ["Our DFT code, r²SCAN single point, 7 runs: from 6 s (12 atoms, 72 k-points) to 1.9 min (96 atoms, 1 k-point, spin-polarised) on 4 vCPUs, summing to 7.2 min.", "Our DFT code, HSE06 single point with band energies (12 atoms, 48 k-points, bands at 1 k-point): 16 s on 16 vCPUs (AMD EPYC).", "Our DFT code, r²SCAN single point with band energies (12 atoms, 180 k-points, bands at 4 k-points): 10 s on 4 vCPUs (AMD EPYC).", "Our DFT code, r²SCAN DFPT Γ-point phonons, permittivity and Born charges with their ground state (12 atoms, 72 k-points, further k-points of its own for the field's response): 17 s on 16 vCPUs (AMD EPYC).", "pydefect, finite-size charge corrections, 21 runs: 2 to 5 s each on 4 vCPUs, summing to 57 s.", "Its runs, timed or not, include those on the perfect crystal, and any on an element, but not those behind its hull of competing phases."]}}